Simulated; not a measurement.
{"formula": "Tl2PdF8", "space_group": "C2/m", "property": "magnetic ground state among collinear orders", "method": {"name": "r²SCAN", "program": "dft", "known_error": "On insulators without a U in our tests, it told rightly whether a magnet has a net moment or is an antiferromagnet in 124 of 135, missed measured ordered moments by 0.4 μB on average, and gave an order to 9 of 22 that really have none. Its competing phases and elements may have used any of our builds. Put on one zero, their energies agreed within 0.13 meV per atom in nine of ten, but about one magnetic run in fifty ended in another state."}, "notes": ["The moments are spins alone, and a site's is that within a sphere whose radius is about 0.4 of its atom's shortest bond.", "A label such as F1 counts that element's sites, in the structure's order.", "The values with spin–orbit coupling rest on a further run, with no atom moved and the spins started along c. All the others leave it out."], "caution": "Some of these results are doubtful; see the notes after them.", "values": {"magnetic_order": "antiferromagnetic", "kind_of_order_is_decided_in_this_method": true, "net_moment_μB_per_formula_unit": 0.0, "site_moments_μB": {"Pd": [1.34, -1.34], "F1": [0.03, -0.03], "F3": [0.06, -0.06]}, "with_spin_orbit": {"sizes_of_spin_moments_μB": {"Pd": 1.33}}, "without_it_on_the_same_k_points": {"sizes_of_spin_moments_μB": {"Pd": 1.34}}, "list_of_orders": [{"order": "the ground state's order (spins opposed in none of the Pd–Pd pairs at 5.03 Å and all at 5.82 Å)", "energy_meV_per_magnetic_atom": -28}, {"order": "spins opposed in all of the Pd–Pd pairs at 5.03 Å and all at 5.82 Å", "energy_meV_per_magnetic_atom": -25}, {"order": "spins opposed in all of the Pd–Pd pairs at 5.03 Å and half at 5.82 Å", "energy_meV_per_magnetic_atom": -15.3}, {"order": "spins opposed in none of the Pd–Pd pairs at 5.03 Å and half at 5.82 Å", "energy_meV_per_magnetic_atom": -14.7}, {"order": "parallel spins", "energy_meV_per_magnetic_atom": 0}]}, "structure": {"cell": {"a": 9.336, "b": 6.949, "c": 5.027, "beta": 105.8}, "sites": [["Tl", "4i", 0.3248, 0, 0.5775], ["Pd", "2a", 0, 0, 0], ["F", "4i", 0.1381, 0, 0.7344], ["F", "4i", 0.4328, 0, 0.235], ["F", "8j", 0.1555, 0.1972, 0.263]], "relaxed_in": "r²SCAN", "starting_structure": "a calculated one from the Alexandria database"}, "ground_state": {"method": "r²SCAN", "program": "dft", "energy_above_hull_meV_per_atom": 30}, "notes_on_the_results": {"notes": ["By their coarse meshes of k-points, the list's energies can be several meV off.", "Spins are parallel out to 5.03 Å, and opposed in all of the Pd–Pd pairs at 5.82 Å and in all at 6.81 Å. The spins form alternating (100) layers, 4.5 Å apart.", "This is the lowest state found from seven collinear starts. The list's distances and energies, per Pd, are from rougher runs with fewer k-points, on the structure relaxed from parallel spins. With the two compared states relaxed and with the full k-points, this state lies 30 meV per Pd below parallel spins. The list leaves out further states, from −5.3 up.", "Without a U, the gap in r²SCAN of a compound with moments on an open d shell can be several times too narrow."]}}